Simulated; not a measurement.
{"molecule": "As(NHMe)3", "what": "The cross section and rate for the ionisation of tris(methylamino)arsine by electrons, with its polarisability, in the gas", "formula": "C3H12AsN3", "ligands": {"NHMe": "methylamido"}, "about": "Each species is calculated as one molecule in vacuum, in its lowest form found. Molecules are chosen to fill series, and some have never been made.", "series": ["The ions of M(NHMe)3, in the gas", "The ions of AsX3, in the gas", "The ions of AsH₃₋ₙ(NHMe)ₙ, in the gas", "The ions of AsMe₃₋ₙ(NHMe)ₙ, in the gas", "The ions of AsCl₃₋ₙ(NHMe)ₙ, in the gas"], "method": {"structure": "The lowest form found of the neutral, a singlet, from starts that the learned potential OrbMol-v2 proposed. It was relaxed in ωB97X-D3(BJ), in PySCF.", "cross_section": "The binary-encounter-Bethe (BEB) model of Kim and Rudd (Phys. Rev. A 50, 3954), a formula with no fitted constant, on the binding and kinetic energies of Hartree–Fock orbitals from PySCF 2.15.1. Those are in def2-TZVP. The level with the largest share (94%) of the orbital that ωB97X-D3(BJ)'s ion lacks is moved to ωB97M-V's vertical ionisation energy, as is any that lies above that, and the others keep Hartree–Fock's energies, which are often too deep. The rates depend strongly on those levels, so they're rougher than the peak. It's the total over all the ions that a collision gives, but leaves out excitation followed by autoionisation. Orbitals of like energies are listed together. Atoms beyond Ne have that basis uncontracted, and SBKJC core potentials, after Huo and Kim (Chem. Phys. Lett. 319, 576). Ionisation from those cores is left out.", "on_G₀W₀'s_levels": "The same sum, on ωB97X-D3(BJ)'s orbitals in that basis, with their binding energies from PySCF's G₀W₀ (density-fitted, by analytic continuation), and with no level moved. Each estimates a band of the photoelectron spectrum, without spin–orbit coupling, though beyond about 20 eV a real band often breaks up into satellites. Levels that DFT puts deeper than 40 eV only keep DFT's energies, and are marked so. A level's make-up is Löwdin's, in the free atoms' orbitals.", "dipole_and_polarisability": "ωB97M-V without its VV10 term, in PySCF, with all electrons in x2c-TZVPPall and diffuse functions. The polarisability is the electronic part alone, from the dipole in small static fields."}, "checks_against_measurements": ["On 13 measured peak cross sections of main-group molecules (etchants, CO2 and halides of Si, Ga, Ge and Sn), BEB on Hartree–Fock's levels is off by a mean of 1.54 Å² (20.6%), and it misses the limits that were set beforehand (20% in values, 50% in their differences, and 85% of those with the right sign). Its mean signed error is -9.8%, and its largest is 3.71 Å². Its differences between related molecules are 38% off, and 10 of the 11 that are clearly not zero have the right sign. On those 13, BEB on G₀W₀'s levels is off by 22.7%, and misses the limits too. On 7 more (alcohols, oxides of nitrogen and C2H2), which are too few to judge, the two are off by 12.5% and 20.6%, or 16.1% and 19.5% with a rough value for SiMe4.", "The rates, and the cross sections away from the peak, aren't checked.", "On 240 measured photoelectron bands up to 20 eV, of 50 small closed-shell molecules with no metal (matched in order), G₀W₀ is off by a mean of 0.24 eV (1.6%) and at most 1.0 eV, which passes the limit of 3% that was set beforehand. On 58 measured first bands of closed shells, many with heavy atoms, G₀W₀ is off by a mean of 0.15 eV (1.3%) and at most 0.5 eV, which passes the limit of 3% that was set beforehand. Radicals' aren't checked.", "On 16 measured polarisabilities (of hydrides, halides, three metallocenes and OsO4), ωB97M-V is off by a mean of 0.31 Å³ (3.6%), which passes the limit of 6% that was set beforehand, as do its trends. It had no case like this one, so this counts as unchecked."], "vertical_ionisation_energy_eV": {"ωB97M-V": 8.18, "PBE0-D3(BJ)": 7.9, "r²SCAN-D4": 7.66, "B2GP-PLYP-D3(BJ)": 8.18, "CCSD(T)": 8.26}, "Hartree–Fock_orbitals_[binding_eV,kinetic_eV,electrons]": [[9.0, 32.6, 2, "moved to the ionisation energy"], [9.7, 43.3, 2], [10.9, 40.5, 2], [11.5, 33.2, 2], [12.8, 36.9, 2], [13.4, 33.5, 2], [14.6, 29.4, 2], [14.7, 34.6, 2], [15.4, 30.5, 2], [15.7, 30.2, 4], [16.3, 29.1, 2], [16.9, 33.0, 4], [18.0, 29.5, 2], [20.7, 28.4, 2], [24.0, 38.0, 4], [24.9, 33.4, 2], [31.2, 47.8, 4], [32.5, 41.9, 2], [306.0, 436.0, 6], [422.8, 601.9, 6]], "BEB_cross_section_Å²": {"10 eV": 0.419, "12 eV": 1.22, "15 eV": 2.9, "20 eV": 6.81, "30 eV": 12.8, "50 eV": 17.9, "70 eV": 19.0, "100 eV": 18.5, "200 eV": 14.7, "500 eV": 8.61, "1000 eV": 5.21}, "its_peak": {"eV": 74, "Å²": 19.0}, "BEB_rate_coefficient_for_Maxwellian_electrons_m³_per_s": {"kT = 2 eV": {"value": 6.6e-16, "with_the_methods'_highest_and_lowest_ionisation_energies": [6.4e-16, 8.2e-16]}, "kT = 3 eV": {"value": 4.4e-15, "with_the_methods'_highest_and_lowest_ionisation_energies": [4.4e-15, 5.1e-15]}, "kT = 5 eV": {"value": 2.6e-14, "with_the_methods'_highest_and_lowest_ionisation_energies": [2.6e-14, 2.8e-14]}, "kT = 10 eV": {"value": 1.3e-13, "with_the_methods'_highest_and_lowest_ionisation_energies": [1.3e-13, 1.4e-13]}}, "on_G₀W₀'s_levels": {"G₀W₀_levels_[binding_eV,kinetic_eV,electrons,make-up]": [[8.4, 37.5, 2, "58% N 2p, 20% As 4p"], [8.7, 44.3, 2, "83% N 2p"], [9.8, 41.8, 2, "67% N 2p"], [10.6, 31.5, 2, "37% N 2p, 31% As 4p"], [12.0, 37.2, 2, "39% N 2p, 23% H 1s"], [12.6, 34.0, 2, "32% H 1s, 30% C 2p"], [13.8, 30.0, 2, "47% C 2p, 34% H 1s"], [13.8, 35.1, 2, "44% C 2p, 28% H 1s"], [14.3, 29.9, 2, "51% C 2p, 28% H 1s"], [14.6, 29.2, 2, "49% C 2p, 27% H 1s"], [14.7, 32.4, 2, "40% C 2p, 30% N 2p"], [15.1, 29.9, 2, "42% C 2p, 29% N 2p"], [15.7, 33.9, 4, "37% N 2p, 34% C 2p"], [16.6, 29.8, 2, "44% N 2p, 24% C 2p"], [18.8, 30.3, 2, "39% N 2p, 23% As 4s"], [21.4, 39.1, 4, "34% H 1s, 31% C 2s"], [22.1, 33.2, 2, "34% C 2s, 25% H 1s"], [26.7, 48.6, 4, "50% N 2s"], [27.7, 41.4, 2, "48% N 2s"], [280.0, 435.6, 6, "99% C 1s", "DFT's"], [391.6, 601.4, 6, "100% N 1s", "DFT's"]], "BEB_cross_section_Å²": {"10 eV": 0.527, "12 eV": 1.6, "15 eV": 3.75, "20 eV": 8.43, "30 eV": 15.1, "50 eV": 20.5, "70 eV": 21.5, "100 eV": 20.8, "200 eV": 16.3, "500 eV": 9.49, "1000 eV": 5.73}, "its_peak": {"eV": 72, "Å²": 21.5}, "BEB_rate_coefficient_for_Maxwellian_electrons_m³_per_s": {"kT = 2 eV": 8.3e-16, "kT = 3 eV": 5.6e-15, "kT = 5 eV": 3.2e-14, "kT = 10 eV": 1.6e-13}, "agreement": "Its first level, at 8.39 eV, is 3% above ωB97M-V's vertical ionisation energy. Its peak is 13% above that on Hartree–Fock's levels, and its rate at kT = 3 eV is 26% above theirs."}, "in_ωB97M-V": {"dipole_moment_D": 0.8, "mean_polarisability_Å³": 14.5}, "atoms_in_ωB97X-D3(BJ)_Å": "As 0.000 0.000 0.000; C -2.620 0.075 1.004; N -1.395 -0.721 0.983; H -3.095 0.206 0.012; H -2.390 1.075 1.401; H -3.358 -0.390 1.677; H -1.568 -1.663 0.650; C 0.732 1.022 2.580; N 0.364 1.335 1.208; H 0.628 1.913 3.221; H 1.765 0.641 2.690; H 0.042 0.255 2.963; H 0.908 2.082 0.799; C 2.468 -1.348 -0.028; N 1.092 -1.411 0.446; H 2.473 -1.100 -1.102; H 2.961 -2.327 0.083; H 3.090 -0.592 0.490; H 1.026 -1.645 1.429", "run_times": ["ωB97X-D3(BJ) relaxations of a neutral species, with its vibrations, and its single points in four functionals and with spin–orbit coupling, and its ions at that structure, its Hartree–Fock orbitals and its dipole in small fields, in PySCF (19 atoms): 795 s on 8 vCPUs (AMD EPYC).", "ωB97X-D3(BJ) single points of a neutral and its cation, with the neutral's Hartree–Fock orbitals and G0W0 levels, in PySCF (19 atoms): 157 s on 8 vCPUs (AMD EPYC)."]}